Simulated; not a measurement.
{"formula": "CrH2", "space_group": "I4/mmm", "property": "plasma frequency and Fermi velocity", "method": {"name": "r²SCAN", "program": "The DFT code and BoltzTraP2 26.3.1", "known_error": "In our tests on 28 metals, its plasma frequencies missed the measured ones by 13% in the median and were mostly too high, most of all in the magnets Fe and FeSn, at 1.7 and 2.6 times the measured."}, "notes": ["BoltzTraP2 interpolated the bands from 432 irreducible k-points. The sums over the Fermi surface are at 300 K, without spin–orbit coupling. The plasma frequency is Drude's, unscreened. All electrons are taken to have one mean free path λ, which isn't calculated. Correlations that make electrons heavier are left out.", "These are the figures of the magnetic order that is given, and can change much with that order.", "The remaining notes are on the crystal's structure and ground state.", "r²SCAN can give a metal moments that are too large, or that the real one lacks, and can choose the wrong order."], "caution": "The crystal's structure or ground state is in some doubt; see the notes after the results.", "structure": {"cell": {"a": 3.12, "c": 4.142}, "sites": [["Cr", "2a", 0, 0, 0], ["H", "4d", 0, 0.5, 0.25]], "relaxed_in": "r²SCAN", "starting_structure": "a calculated one from the Materials Project"}, "values": {"plasma_frequency_eV": 2.57, "rms_fermi_velocity_1e5_m_per_s": 3.01, "resistivity_times_mean_free_path_1e-16_ohm_m2": 24.5, "lowest_plasma_frequency_eV": 2.47, "highest_plasma_frequency_eV": 2.78, "resistivity_times_mean_free_path_along_best_axis_1e-16_ohm_m2": 18.7, "resistivity_times_mean_free_path_along_worst_axis_1e-16_ohm_m2": 29.0}, "ground_state": {"method": "r²SCAN", "program": "dft", "energy_above_hull_meV_per_atom": 0, "magnetic_order": "antiferromagnetic"}, "notes_on_the_results": {"notes": ["The plasma frequency is 2.47 eV in the ab plane and 2.78 along c, with a root mean square of 2.57. On their own k-mesh, these sums have 0.19 states per eV and atom at the Fermi level.", "The resistivity times λ is 29.0 × 10⁻¹⁶ Ω m² in the ab plane and 18.7 along c, with a harmonic mean of 24.5.", "The remaining notes are on the crystal's structure and ground state.", "The crystal's relaxation began in space group Fm-3m with 3 atoms in the primitive cell, and didn't keep that symmetry.", "Against the structure on which the magnetic orders were first compared, the lowest one's relaxation strains the crystal by up to 4.6%."]}, "run_times": {"this_property": ["r²SCAN single point with band energies, 3 runs (6 atoms, 5,324 k-points, spin-polarised): from 5 s (bands at 180 k-points) to 8 s (bands at 432 k-points) on 16 vCPUs (AMD EPYC), summing to 20 s.", "BoltzTraP2, band interpolation and Boltzmann transport, 2 runs (6 atoms, 4 bands): 4 s (180 irreducible k-points) and 4 s (432 irreducible k-points) on 4 vCPUs (AMD EPYC).", "Together these used 5.9 vCPU-minutes."]}}